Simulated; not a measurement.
{"formula": "Ta3N5", "space_group": "Cmcm", "property": "point defect", "of": {"defect": "P on Ta's site", "site": ["Ta", "8f", 0, 0.1334, 0.56]}, "method": {"name": "HSE06 supercell at one k-point, with the atoms relaxed from where r²SCAN left them after a search in PBEsol, and corrected for its size, with r²SCAN's changes of energy in a larger supercell of 160 atoms", "program": "VASP 6.6.1, with our DFT code for the band gap and the permittivities, and pydefect 0.10.1 for the correction", "known_error": "This sort of defect wasn't checked systematically, but donors' levels deeper than 0.1 eV were 0.3 eV from measured ones on average, and anion vacancies' 0.5 eV; those tests had no larger supercell and no relaxation in the hybrid. This method failed a later check on impurities of many sorts, though it would have passed without the cases in Ge. It missed 11 of 52 measured levels, and we allowed at most a fifth. With each missed one put at a band edge, it was off by 17% of the gap on average, and a guess of mid-gap by 24%. That leaves out 54 more, which it hadn't settled or hadn't been run for. Of the 33 in hosts other than Ge it missed 2, and was off by 9%, against that guess's 24%."}, "notes": ["An electron that might trap itself beside it wasn't sought. This P has no valence electron left to give once the defect's charge is 0, so at +4 the further holes are on the host's atoms. Only the nearest neighbours are listed, so longer bonds may be left out. An element's sites are numbered in the order in which the structure lists them.", "The remaining notes are on the crystal's structure and ground state.", "The gap in r²SCAN is typically 20 to 30% too narrow, by our tests."], "caution": "Some of these results are doubtful; see the notes after them.", "values": {"host_band_gap_eV": 2.24, "stable_charges": null, "transition_levels": [{"charges": "+4/+3", "above_valence_band_eV": 1.03, "below_conduction_band_eV": 1.2}, {"charges": "+3/0", "above_valence_band_eV": null, "below_conduction_band_eV": null}]}, "structure": {"cell": {"a": 3.873, "b": 10.26, "c": 10.296}, "sites": [["Ta", "4c", 0, 0.1968, 0.25], ["Ta", "8f", 0, 0.1334, 0.56], ["N", "4c", 0, 0.7631, 0.25], ["N", "8f", 0, 0.047, 0.1188], ["N", "8f", 0, 0.3079, 0.0741]], "relaxed_in": "r²SCAN", "starting_structure": "a measured one from the Crystallography Open Database"}, "ground_state": {"method": "r²SCAN", "program": "our DFT code", "energy_above_hull_meV_per_atom": 0, "magnetic_order": "none"}, "notes_on_the_results": {"notes": ["Charges from +4 to −2 were calculated, in a supercell of 80 atoms whose images lie 10.3 Å apart. There, at one mean-value k-point, away from Γ, VASP relaxed 88 defect structures with PBEsol, and then, with r²SCAN, the best at each charge that the defect held. A relaxation stops, often at its first step in the second functional, once it is predicted to gain under 4 meV more in the first or 8 meV in the second, and that gain is counted. One that runs out of steps may have up to 50 meV left. The size correction (after Kumagai and Oba) uses a static permittivity of 33 to 56 by axis. Each of two sites of Ta had its own search through the charges. The numbers here are for the site Ta2, on which the defect costs least in r²SCAN, to within 0.1 eV, in mid-gap.", "VASP then relaxed the perfect cell and eight of the defect's structures in HSE06, on the same lattice. The perfect cell's atoms moved by up to 0.01 Å, which gained 0.02 eV, and the defect's structures were given the same moves beforehand. The valence-band top is the perfect cell's highest level, moved by r²SCAN's step from its k-point to the true top, and the gap of 2.2 eV is HSE06's by our DFT code. These values leave out spin–orbit coupling, which hardly changes the ground state's gap.", "The study in r²SCAN has these doubts. The closed shell at a charge of +2 came out unstable beside a stable open one, from whose structure it wasn't started. So a lower form or spin of it may have been missed, and its energy and levels aren't settled. That charge may be the lowest in mid-gap, so the energy there isn't settled. The hybrid started only from its structures, so a level beside a charge of +2 isn't settled here either.", "With r²SCAN, VASP also relaxed the states that are stable or nearly so in a larger supercell, of 160 atoms whose images lie 12.9 Å apart, and corrected them likewise. That changed their energies by +0.11 eV at +4, +0.08 eV at +3, +0.04 eV at +2, 0.00 eV at +1, −0.02 eV at 0 and +0.03 eV at −1. HSE06 wasn't run in that cell, and its energies at those charges are given the same changes.", "As the Fermi level rises through the gap, the defect's charge seems to go from +4 to +3, then 0. (+4/+3) lies 1.03 eV above the valence-band top and 1.20 eV below the conduction-band bottom. (+3/0) isn't settled, and came out 1.08 eV above the valence-band top and 1.15 eV below the conduction-band bottom. It takes more than one electron at once (negative U), and there the charge +2 lies 0.22 eV higher and +1 lies 0.85 eV higher. No negative state was found to be stable in the gap (though the crossing (0/−2) lies only 0.19 eV inside the conduction band).", "Counting from the valence-band top, the study from r²SCAN's energies, in the same gap, has (+4/+3) at 0.89 eV; (+3/0) at 0.94 eV. Not all of that study's levels are settled.", "At a charge of 0, it has 4 N at 1.65 to 1.75 Å, where Ta had 6 N at 1.95 to 2.25 Å (of which 2 N are now 2.72 to 2.81 Å away), and lies 0.3 Å off the site. At a charge of +3, with one unpaired electron and 77% of the atoms' spin on two N, it has 4 N at 1.61 to 1.72 Å, where Ta had 6 N at 1.95 to 2.25 Å (of which 2 N are now 2.54 to 2.79 Å away), and lies 0.6 Å off the site, and one N atom has moved 1.4 Å off its site, and two N have formed a bond of 1.36 Å. At a charge of +4, it has 4 N at 1.61 to 1.72 Å, where Ta had 6 N at 1.95 to 2.25 Å (of which 2 N are now 2.52 to 2.58 Å away), and lies 0.7 Å off the site, and one N atom has moved 1.7 Å towards the defect's site, and two N have formed a bond of 1.44 Å.", "At a charge of −2 it can rearrange, but the best such structure that was found misses being stable by 0.39 eV where it comes nearest: it has 3 N at 1.71 to 1.76 Å, where Ta had 6 N at 1.95 to 2.25 Å (of which 3 N are now 2.60 to 2.68 Å away), and lies 0.4 Å off the site.", "The defect's own relaxation in HSE06 gained 0.02 eV at +4, 0.02 eV at +3, 0.01 eV at +2, 0.07 eV at +1, 0.01 eV at 0, 0.03 eV at −1 and 0.03 eV at −2.", "At a charge of +4 the defect can capture an electron from the conduction-band bottom, which frees 1.20 eV. Its luminescence isn't settled, since with the atoms held the charge of +3 didn't stay on the defect, so these numbers are only for information. The atoms then rearrange, by 9.1 amu^½ Å in mass-weighted distance, and give 1.36 eV to phonons, which is more than that, so it gives off no light. Of that relaxation, 0.17 eV is the correction for the cell's size, mostly for the ions' polarisation beyond it. The motion and its forces are only those within the cell. An atom moves by 1.5 Å or more, so that distance is too long if a like site lies nearer. By the forces that set off that motion, the phonons' mean energy is 11 meV, and so the Huang–Rhys factor is 122. The two states' parabolas cross 0.00 eV up, which is the classical barrier to capture without light. Any error in HSE06's gap passes into these energies.", "The levels on the other site are only for information, and are from r²SCAN's energies in the first supercell, counted from HSE06's valence-band top. On Ta1 it costs 0.85 eV more in mid-gap, and has (+4/+3) at 0.85 eV; (+3/0) at 1.08 eV; (0/−1) at 1.76 eV; (−1/−2) at 2.14 eV.", "This defect has no settled list of stable charges in r²SCAN, HSE06 or DD-RSH-CAM, so the functionals aren't compared on those, or on whether it has donor or acceptor levels. The one level that can be compared is (+4/+3): r²SCAN, HSE06 and DD-RSH-CAM put it 40%, 46% and 46% of the way up their gaps, and differ by 6% of the gap. Levels that aren't settled in r²SCAN, HSE06 or DD-RSH-CAM are left out of this comparison, and the functionals may differ more on those. These results aren't independent: each hybrid starts from r²SCAN's structures and spins and tries no other charge, and r²SCAN takes HSE06's band edges.", "Across a series of dopants on Ta's site in this crystal, r²SCAN and HSE06 agree on the trend of the levels that both give as values. Among 7 dopants, 10 pairs of those levels have the same charges and lie at least 5% of the gap apart in some functional, and both put 10 of these pairs in the same order. That leaves out any level that one of them doesn't settle, on which they may agree less. On whether a dopant can turn positive, negative, both or neither anywhere in the gap, they agree for 10 of the 10 whose stable charges both give. DD-RSH-CAM has too few of those levels to be compared."]}, "run_times": {"this_property": ["Our DFT code, r²SCAN single point (16 atoms, 48 k-points): 7 s on 4 vCPUs (AMD EPYC).", "Our DFT code, HSE06 single point with band energies (16 atoms, 81 k-points, bands at 10 k-points): 2.4 min on 16 vCPUs (AMD EPYC).", "Our DFT code, r²SCAN single point with band energies (16 atoms, 96 k-points, bands at 4 k-points): 10 s on 4 vCPUs (AMD EPYC).", "Our DFT code, r²SCAN DFPT Γ-point phonons, permittivity and Born charges with their ground state (16 atoms, 80 k-points, further k-points of its own for the field's response): 58 s on 16 vCPUs (Intel Xeon).", "pydefect, finite-size charge corrections, 117 runs: 2 to 7 s each on 4 vCPUs, summing to 5.2 min.", "Its runs, timed or not, include those on the perfect crystal, and the semilocal search for the defect's structures."]}}